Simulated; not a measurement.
{"series": "Capture at the (0/-1) level of Hf on a cation's site, in several hosts", "what_changes": "the host", "about": "These values are gathered from the members' own records, and the series may have further members that aren't given here. A pair of members is compared in the methods that have both. The methods disagree on it if two put it in opposite orders, each by more than any stated margin, and it's otherwise too close to tell if one is within that margin. Signs are counted likewise. A percentage is null where the mean size is within the margin. Agreement between methods doesn't show that they're right.", "quantities": [{"quantity": "the level above the valence band, in eV", "methods_and_checks": ["DFT, in supercells of 120 to 224 sites, with the screened hybrid HSE06, r²SCAN with 1/ε∞ of exact exchange (DD-r²SCAN), the middle-range hybrid HISS and plain r²SCAN. Each has its own band edges and its own curves, along the line between the two charges' minima. A small v is a vacancy. HSE06's levels passed their lab check, missing 55 measured ones, mostly in Si, Ge and GaN, by 0.13 eV on average (10% of the gap), while HISS's and r²SCAN's failed it. HSE06's differences within a host missed by 0.14 eV, nearly their own mean size, its only three in oxides were about 0.4 eV too shallow, and no gate oxide or silicon nitride was checked."], "members": [{"member": "Hf_Ga in zinc-blende GaP", "HSE06": 2.12, "DD-r²SCAN": 2.1, "HISS": 2.42, "r²SCAN": 1.73}, {"member": "Hf_La in hexagonal La₂O₃", "note": "Its own record has further notes. The carrier lies on a few of the host's atoms, with much of it far from the defect. So this is probably the host's own polaron, held at most by the defect's charge and strain.", "HSE06": 4.86, "DD-r²SCAN": 5.43, "HISS": 5.55, "r²SCAN": 4.12}, {"member": "Hf_Al in wurtzite AlN", "note": "Its own record has further notes.", "HSE06": 5.44, "DD-r²SCAN": 5.98, "HISS": 6.01, "r²SCAN": 4.88}, {"member": "Hf_Si in β-Si₃N₄", "HSE06": 4.72, "DD-r²SCAN": 5.29, "HISS": 5.32, "r²SCAN": 4.07}, {"member": "Hf_Al in θ-Al₂O₃", "note": "It lies on site 2 of Al's 2 kinds (6 O at a mean 1.93 Å in the crystal).", "HSE06": 5.82, "DD-r²SCAN": 7.21, "HISS": 6.68, "r²SCAN": 5.04}, {"member": "Hf_Al in α-Al₂O₃", "note": "Its own record has further notes.", "HSE06": 7.41, "DD-r²SCAN": 8.71, "HISS": 8.25, "r²SCAN": 6.69}], "agreement": {"margin": 0.03, "all methods": {"on_each_member's_sign": {"agree": 6, "disagree": 0}, "on_each_pair's_order": {"agree": 15, "disagree": 0}}, "DD-r²SCAN against HSE06": {"on_each_member's_sign": {"agree": 6, "disagree": 0}, "on_each_pair's_order": {"agree": 15, "disagree": 0}, "mean_difference": 0.725, "mean_absolute_difference_as_percent_of_the_mean_size": 14.5, "mean_absolute_difference_in_changes_between_members_as_percent_of_their_mean_size": 30.8}, "HISS against HSE06": {"on_each_member's_sign": {"agree": 6, "disagree": 0}, "on_each_pair's_order": {"agree": 15, "disagree": 0}, "mean_difference": 0.643, "mean_absolute_difference_as_percent_of_the_mean_size": 12.7, "mean_absolute_difference_in_changes_between_members_as_percent_of_their_mean_size": 12.2}, "r²SCAN against HSE06": {"on_each_member's_sign": {"agree": 6, "disagree": 0}, "on_each_pair's_order": {"agree": 15, "disagree": 0}, "mean_difference": -0.64, "mean_absolute_difference_as_percent_of_the_mean_size": 12.6, "mean_absolute_difference_in_changes_between_members_as_percent_of_their_mean_size": 8.4}}}, {"quantity": "the mean of the two charges' relaxation energies, in eV", "methods_and_checks": ["DFT, in supercells of 120 to 224 sites, with the screened hybrid HSE06, r²SCAN with 1/ε∞ of exact exchange (DD-r²SCAN), the middle-range hybrid HISS and plain r²SCAN. Each has its own band edges and its own curves, along the line between the two charges' minima. A small v is a vacancy. These missed their lab check: 20 in HSE06, mostly in GaN, were too large by 0.17 eV on average (53% of their mean), as an offset and not a factor, though changes within a host were good to 28%."], "members": [{"member": "Hf_Ga in zinc-blende GaP", "HSE06": 0.07, "DD-r²SCAN": 0.07, "HISS": 0.07, "r²SCAN": 0.06}, {"member": "Hf_La in hexagonal La₂O₃", "note": "Its own record has further notes. The carrier lies on a few of the host's atoms, with much of it far from the defect. So this is probably the host's own polaron, held at most by the defect's charge and strain.", "HSE06": 0.69, "DD-r²SCAN": 0.71, "HISS": 0.72, "r²SCAN": 0.55}, {"member": "Hf_Al in wurtzite AlN", "note": "Its own record has further notes.", "HSE06": 0.86, "DD-r²SCAN": 0.93, "HISS": 0.91, "r²SCAN": 0.87}, {"member": "Hf_Si in β-Si₃N₄", "HSE06": 0.97, "DD-r²SCAN": 1.06, "HISS": 1.03, "r²SCAN": 0.99}, {"member": "Hf_Al in θ-Al₂O₃", "note": "It lies on site 2 of Al's 2 kinds (6 O at a mean 1.93 Å in the crystal).", "HSE06": 1.65, "DD-r²SCAN": 1.83, "HISS": 1.89, "r²SCAN": 1.54}, {"member": "Hf_Al in α-Al₂O₃", "note": "Its own record has further notes. In HSE06 and r²SCAN the relaxation energy of Hf_Al(-1) is from a calculated point that the curves leave out, where the carrier has partly spread.", "HSE06": 2.15, "DD-r²SCAN": 2.38, "HISS": 2.36, "r²SCAN": 2.0}], "agreement": {"margin": 0.03, "all methods": {"on_each_member's_sign": {"agree": 6, "disagree": 0}, "on_each_pair's_order": {"agree": 15, "disagree": 0}}, "DD-r²SCAN against HSE06": {"on_each_member's_sign": {"agree": 6, "disagree": 0}, "on_each_pair's_order": {"agree": 15, "disagree": 0}, "mean_difference": 0.0983, "mean_absolute_difference_as_percent_of_the_mean_size": 9.2, "mean_absolute_difference_in_changes_between_members_as_percent_of_their_mean_size": 12.3}, "HISS against HSE06": {"on_each_member's_sign": {"agree": 6, "disagree": 0}, "on_each_pair's_order": {"agree": 15, "disagree": 0}, "mean_difference": 0.0983, "mean_absolute_difference_as_percent_of_the_mean_size": 9.2, "mean_absolute_difference_in_changes_between_members_as_percent_of_their_mean_size": 13.1}, "r²SCAN against HSE06": {"on_each_member's_sign": {"agree": 6, "disagree": 0}, "on_each_pair's_order": {"agree": 15, "disagree": 0}, "mean_difference": -0.0633, "mean_absolute_difference_as_percent_of_the_mean_size": 6.9, "mean_absolute_difference_in_changes_between_members_as_percent_of_their_mean_size": 10.5}}}, {"quantity": "the classical barrier to capturing an electron, in eV, where the level is in the gap and the curves give one under 2.5", "methods_and_checks": ["DFT, in supercells of 120 to 224 sites, with the screened hybrid HSE06, r²SCAN with 1/ε∞ of exact exchange (DD-r²SCAN), the middle-range hybrid HISS and plain r²SCAN. Each has its own band edges and its own curves, along the line between the two charges' minima. A small v is a vacancy. These missed their lab check: half of 16 in HSE06 were 0.12 to 2.3 eV where the measured activation energy is under 0.09, so a high one doesn't show that the real capture is slow."], "members": [{"member": "Hf_Ga in zinc-blende GaP", "HSE06": 0.02, "HISS": 0.01, "r²SCAN": 0.01}, {"member": "Hf_La in hexagonal La₂O₃", "note": "Its own record has further notes. The carrier lies on a few of the host's atoms, with much of it far from the defect. So this is probably the host's own polaron, held at most by the defect's charge and strain.", "HSE06": 0.03, "DD-r²SCAN": 0.0, "HISS": 0.04, "r²SCAN": 0.09}, {"member": "Hf_Al in wurtzite AlN", "note": "Its own record has further notes.", "DD-r²SCAN": 0.02, "HISS": 0.02}, {"member": "Hf_Si in β-Si₃N₄", "HSE06": 0.02, "HISS": 0.07, "r²SCAN": 0.0}, {"member": "Hf_Al in θ-Al₂O₃", "note": "It lies on site 2 of Al's 2 kinds (6 O at a mean 1.93 Å in the crystal).", "DD-r²SCAN": 0.02, "HISS": 0.08}, {"member": "Hf_Al in α-Al₂O₃", "note": "Its own record has further notes."}]}, {"quantity": "the classical barrier to capturing a hole, in eV, where the level is in the gap and the curves give one under 2.5", "methods_and_checks": ["DFT, in supercells of 120 to 224 sites, with the screened hybrid HSE06, r²SCAN with 1/ε∞ of exact exchange (DD-r²SCAN), the middle-range hybrid HISS and plain r²SCAN. Each has its own band edges and its own curves, along the line between the two charges' minima. A small v is a vacancy. These missed their lab check: half of 16 in HSE06 were 0.12 to 2.3 eV where the measured activation energy is under 0.09, so a high one doesn't show that the real capture is slow."], "members": [{"member": "Hf_Ga in zinc-blende GaP", "note": "HSE06's is over 2.5."}, {"member": "Hf_La in hexagonal La₂O₃", "note": "Its own record has further notes. The carrier lies on a few of the host's atoms, with much of it far from the defect. So this is probably the host's own polaron, held at most by the defect's charge and strain. HSE06's is over 2.5."}, {"member": "Hf_Al in wurtzite AlN", "note": "Its own record has further notes. HSE06's is over 2.5."}, {"member": "Hf_Si in β-Si₃N₄", "note": "HSE06's is over 2.5."}, {"member": "Hf_Al in θ-Al₂O₃", "note": "It lies on site 2 of Al's 2 kinds (6 O at a mean 1.93 Å in the crystal). HSE06's is over 2.5."}, {"member": "Hf_Al in α-Al₂O₃", "note": "Its own record has further notes. HSE06's is over 2.5."}]}]}